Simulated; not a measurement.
{"formula": "CaCoNpO6", "space_group": "P-31c", "property": "relaxed structure and formation energy", "method": {"name": "r²SCAN+U (U = 2.3 eV on Co and 1 eV on Np)", "program": "dft", "known_error": "On 18 oxides and halides of Np and Pu in our tests, each left out of the fit of its elements' energies, it missed measured formation enthalpies by 0.04 eV per atom on average, but, partly against estimated enthalpies, it put some halides 0.05 to 0.27 too low."}, "notes": ["A learned potential took the relaxation's first steps, and DFT finished it. No distortion of lower symmetry was looked for, except any that an order of spins or orbitals brings, so the crystal may be unstable against one.", "The values with spin–orbit coupling rest on a further run, with no atom moved. All the others leave it out.", "The hull is built from a list of measured and predicted phases of these elements, in the same method. Most of those were relaxed by a learned potential and then loosely by DFT, which in a few left the potential's cell as it was.", "The energies of the metals with a U, and of O₂, F₂ and Cl₂, each have a shift that is fitted to measured formation enthalpies.", "The formation energy is relative to fcc Ca, Co's fitted energy, Np's fitted energy and O₂'s fitted energy.", "Our list of phases has no other structure of this formula, so none was compared.", "Neptunium has no stable isotope, so this crystal is radioactive.", "The formation energy isn't corrected for spin–orbit coupling.", "In our tests on NpO₂ and PuO₂, the gap in r²SCAN+U was 0.9 to 1.4 eV too narrow (against the measured gaps in McCleskey et al., J. Appl. Phys. 113, 013515, 2013).", "With spin–orbit coupling a gap in r²SCAN+U is usually too narrow, so it needn't be nearer the real one than the gap without."], "structure": {"cell": {"a": 5.127, "c": 10.168}, "sites": [["Ca", "2b", 0, 0, 0], ["Co", "2c", "1/3", "2/3", 0.25], ["Np", "2d", "2/3", "1/3", 0.25], ["O", "12i", 0.015, 0.368, 0.1445]], "relaxed_in": "r²SCAN+U (U = 2.3 eV on Co and 1 eV on Np)", "before_relaxation": {"source": "a calculated one from the Alexandria database", "space_group": "P-31c", "cell": {"a": 5.163, "c": 10.32}, "sites": [["Ca", "2b", 0, 0, 0], ["Co", "2c", "1/3", "2/3", 0.25], ["Np", "2d", "2/3", "1/3", 0.25], ["O", "12i", 0.0142, 0.3683, 0.1444]]}}, "values": {"formation_energy_eV_per_atom": -2.356, "energy_above_hull_meV_per_atom": 112, "band_gap_eV": 1.12, "gap_is_direct": true, "least_direct_gap_eV": 1.12, "density_g_per_cm3": 6.2, "volume_Å3_per_atom": 12.86, "magnetic_order": "none", "band_gap_with_spin_orbit_eV": 0.82, "least_direct_gap_with_spin_orbit_eV": 0.82, "dimensions_of_bonding": 3, "is_polar": false, "nearest_neighbours_Å": {"Co–O": 1.91, "Np–O": 2.01, "Ca–O": 2.36}, "neighbours": {"Ca": "6 O at 2.36 Å [CaO₆ octahedron, angles 85 to 95°]", "Co": "6 O at 1.91 Å [CoO₆ octahedron, angles 85 to 92°]", "Np": "6 O at 2.01 Å [NpO₆ octahedron, angles 80 to 94°]", "O": "1 Co at 1.91 Å, 1 Np at 2.01 Å and 1 Ca at 2.36 Å"}, "shortest_distances_of_other_pairs_Å": {"Co–Np": 2.96, "Ca–Co": 3.9, "Ca–Np": 3.9}, "lowest_mixture_of_other_formulas": [{"formula": "CaNpO4", "space_group": "P2_1/c", "share_of_atoms": 0.667, "formation_energy_eV_per_atom": -3.193, "structure_is_from": "Alexandria"}, {"formula": "Co3O4", "space_group": "Fd-3m", "share_of_atoms": 0.259, "formation_energy_eV_per_atom": -1.309, "structure_is_from": "the Materials Project"}, {"formula": "O2", "share_of_atoms": 0.074}], "energy_above_that_mixture_meV_per_atom": 112}, "notes_on_the_results": {"notes": ["Through its 6 O, Ca shares corners with 6 Co and 6 Np. Through its 6 O, Co shares edges with 3 Np, and corners with 6 Ca. Through its 6 O, Np shares edges with 3 Co, and corners with 6 Ca.", "This is the lowest state found from six collinear starts. With the two compared states relaxed and with the full k-points, this state lies 387 meV per Co below parallel spins.", "Occupations of the d and f shells' natural orbitals, out of 1 for each spin, with U = 2.3 eV on Co and 1 eV on Np: Co, 0.99 × 2, 0.98, 0.34 × 2 in both spins; Np, 0.41 × 2, 0.40, 0.19 × 3, 0.02 in both spins.", "A run that starts from free atoms' orbitals, with high parallel spins, ends instead in another insulating state with moments of 2.9 μB. That lies 94 meV per atom above the lowest state that a search of the orbitals finds, with both on a starting guess that a learned potential had relaxed and DFT hadn't.", "The band gap is direct, at Γ."]}, "run_times": {"relaxation_and_ground_state": ["The learned potential PET-OMat, first guess at the structure, which DFT may not use (18 atoms): 8 s on 4 vCPUs (Intel Xeon).", "r²SCAN+U single point, 6 runs (18 atoms): from 10 s (32 k-points) to 49 s (256 k-points) on 4 vCPUs, summing to 3.3 min.", "r²SCAN+U single point, 9 runs (spin-polarised): from 23 s (18 atoms, 48 k-points) to 2.7 min (36 atoms, 90 k-points) on 16 vCPUs, summing to 9.2 min.", "r²SCAN+U search for the lowest filling of the orbitals, 2 runs (18 atoms, 12 k-points, spin-polarised, light settings): 2.5 to 7.2 min each on 4 vCPUs (AMD EPYC).", "r²SCAN+U relaxation (18 atoms, 48 k-points, 5 steps): 33 s on 4 vCPUs (AMD EPYC).", "r²SCAN+U relaxation, 4 runs (spin-polarised): from 33 s (18 atoms, 48 k-points, 2 steps) to 13 min (36 atoms, 32 k-points, 19 steps) on 16 vCPUs (Intel Xeon), summing to 19 min.", "r²SCAN+U single point with band energies (18 atoms, 256 k-points, bands at 35 k-points): 15 s on 16 vCPUs (Intel Xeon).", "r²SCAN+U single point with band energies (18 atoms, 256 k-points, bands at 3 k-points): 42 s on 4 vCPUs (Intel Xeon).", "r²SCAN+U+SOC single point with band energies, 2 runs (18 atoms, 32 k-points): 63 s (bands at 6 k-points) and 2.8 min (with a search for the band edges over many further k-points) on 16 vCPUs (Intel Xeon).", "Together these used 9.7 vCPU-hours."]}}